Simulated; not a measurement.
{"formula": "C6H34B20N2O2", "space_group": "P-1", "property": "relaxed structure and formation energy", "method": {"name": "r²SCAN+rVV10", "program": "dft", "known_error": "On molecular and organic crystals with hydrogen in our tests, none with a Hubbard U, it put 14 formation energies 0.1 eV per atom below their measured enthalpies, and made volumes 5% too small, on average. Its competing phases and elements may have used any of our builds. Put on one zero, their energies agreed within 0.13 meV per atom in nine of ten, but about one magnetic run in fifty ended in another state."}, "notes": ["The hull is built from a list of measured and predicted phases of these elements, in the same method. Most of those were relaxed by a learned potential and then loosely by DFT, which in a few left the potential's cell as it was.", "The formation energy leaves out zero-point energy, which matters with so much hydrogen, and in our tests those of compounds rich in N–H bonds lay 0.06 to 0.19 eV per atom below their measured enthalpies.", "The cohesive energy is relative to free atoms, and not to free molecules.", "An organic compound can lie far above the hull and still keep, since its bonds change only over high barriers.", "The groups are judged by their atoms' distances, and leave out bonds to metals.", "A label such as C1 counts that element's sites, in the structure's order.", "The formation energy is relative to graphite, H₂ molecules, α-rhombohedral B, O₂ molecules and N₂ molecules.", "In a crystal of molecules, the gap in r²SCAN+rVV10 was typically 35 to 45% narrower than by G₀W₀ in our tests."], "values": {"formation_energy_eV_per_atom": -0.221, "energy_above_hull_meV_per_atom": 183, "cohesive_energy_eV_per_atom": 4.39, "band_gap_eV": 3.23, "gap_is_direct": false, "least_direct_gap_eV": 3.28, "density_g_per_cm3": 1.14, "volume_Å3_per_atom": 8.7, "magnetic_order": "none", "covalent_groups_of_non_metals_per_formula_unit": {"C3H6O": 2, "B20N2H22": 1}, "dimensions_of_bonding": 0, "is_polar": false, "nearest_neighbours_Å": {"H–N": 1.02, "C–H": 1.09, "H–B": 1.18, "C–O": 1.23, "B–N": 1.54, "B–B": 1.68}, "neighbours": {"C1": "1 O at 1.23 Å and 2 C at 1.49 Å", "C2 and C3": "3 H at 1.09 to 1.10 Å and 1 C at 1.49 Å", "H1": "1 N at 1.02 Å", "H2, H3, H8, H9, H11 and H12": "1 C at 1.09 to 1.10 Å", "H4, H6, H10, H13, H14, H15, H16 and H17": "1 B at 1.18 to 1.19 Å", "H5 and H7": "1 N at 1.03 Å, facing 1 O at 1.86 to 1.90 Å (N–H···O 146 to 157°)", "B1, B2, B4, B5, B6, B7 and B8": "1 H at 1.19 Å and 5 B at 1.68 to 1.92 Å", "B3": "1 N at 1.54 Å and 5 B (1 at 1.72, 3 at 1.79 and 1 at 1.80 Å)", "B9": "1 H at 1.18 Å and 4 B (1 at 1.70 and 3 at 1.71 Å)", "B10": "7 B at 1.68 to 1.87 Å", "O": "1 C at 1.23 Å", "N": "3 H (1 at 1.02 and 2 at 1.03 Å) and 1 B at 1.54 Å"}, "lowest_mixture_of_other_formulas": [{"formula": "CH4", "space_group": "I-43m", "share_of_atoms": 0.46, "formation_energy_eV_per_atom": -0.258, "structure_is_from": "the Materials Project"}, {"formula": "(NH4)2B12H12", "space_group": "Fm-3", "share_of_atoms": 0.278, "formation_energy_eV_per_atom": -0.274, "structure_is_from": "the Materials Project"}, {"formula": "B6O", "space_group": "R-3m", "share_of_atoms": 0.219, "formation_energy_eV_per_atom": -0.763, "structure_is_from": "the Materials Project"}, {"formula": "BN", "space_group": "P6_3/mmc", "share_of_atoms": 0.03, "formation_energy_eV_per_atom": -1.409, "structure_is_from": "the Materials Project"}, {"formula": "B13C2", "space_group": "R-3m", "share_of_atoms": 0.014, "formation_energy_eV_per_atom": -0.093, "structure_is_from": "the Materials Project"}], "energy_above_that_mixture_meV_per_atom": 183}, "structure": {"cell": {"a": 6.846, "b": 8.328, "c": 10.349, "alpha": 75.98, "beta": 86.15, "gamma": 76.45}, "sites": [["C", "2i", 0.0159, 0.2088, 0.1836], ["C", "2i", 0.1244, 0.8092, 0.9132], ["C", "2i", 0.1454, 0.3334, 0.1353], ["H", "2i", -0.0175, 0.2364, 0.5499], ["H", "2i", 0.0358, 0.8614, 0.9917], ["H", "2i", 0.0535, 0.4598, 0.1373], ["H", "2i", 0.0912, 0.5587, 0.6169], ["H", "2i", 0.106, 0.0441, 0.6149], ["H", "2i", 0.1103, 0.2475, 0.8274], ["H", "2i", 0.1445, 0.1376, 0.4561], ["H", "2i", 0.2119, 0.6847, 0.9635], ["H", "2i", 0.1957, 0.3348, 0.0327], ["H", "2i", 0.1906, 0.7642, 0.2883], ["H", "2i", 0.2245, 0.8906, 0.8656], ["H", "2i", 0.2736, 0.3067, 0.1999], ["H", "2i", 0.2695, 0.422, 0.3752], ["H", "2i", 0.3516, 0.8473, 0.5223], ["H", "2i", 0.4144, 0.5281, 0.8036], ["H", "2i", 0.4625, 0.8466, 0.0512], ["H", "2i", 0.4979, 0.0427, 0.2653], ["B", "2i", 0.2352, 0.4447, 0.6275], ["B", "2i", 0.2588, 0.2663, 0.764], ["B", "2i", 0.2791, 0.2357, 0.5976], ["B", "2i", 0.3495, 0.3964, 0.4786], ["B", "2i", 0.366, 0.747, 0.3025], ["B", "2i", 0.4148, 0.4154, 0.7509], ["B", "2i", 0.461, 0.7815, 0.4463], ["B", "2i", 0.4717, 0.1083, 0.7131], ["B", "2i", 0.4894, 0.2089, 0.836], ["B", "2i", 0.4977, 0.5612, 0.4206], ["O", "2i", 0.0236, 0.1256, 0.2994], ["N", "2i", 0.1216, 0.1571, 0.5511]], "relaxed_in": "r²SCAN+rVV10", "before_relaxation": {"source": "a measured one from the Crystallography Open Database", "space_group": "P-1", "cell": {"a": 6.976, "b": 8.648, "c": 10.6, "alpha": 75.87, "beta": 85.3, "gamma": 77.73}, "sites": [["C", "2i", 0.0118, 0.202, 0.1872], ["C", "2i", 0.1346, 0.809, 0.9049], ["C", "2i", 0.1487, 0.3134, 0.1387], ["H", "2i", 0.0196, 0.208, 0.5439], ["H", "2i", 0.0298, 0.8998, 0.9332], ["H", "2i", 0.0868, 0.424, 0.1166], ["H", "2i", 0.1184, 0.5297, 0.6153], ["H", "2i", 0.1238, 0.0479, 0.6078], ["H", "2i", 0.1389, 0.2308, 0.8126], ["H", "2i", 0.1564, 0.1354, 0.46], ["H", "2i", 0.1577, 0.7245, 0.9869], ["H", "2i", 0.2055, 0.3157, 0.0542], ["H", "2i", 0.2167, 0.7495, 0.3044], ["H", "2i", 0.2189, 0.8945, 0.8668], ["H", "2i", 0.247, 0.3134, 0.1936], ["H", "2i", 0.2919, 0.4153, 0.394], ["H", "2i", 0.3613, 0.8305, 0.5311], ["H", "2i", 0.4221, 0.5076, 0.7913], ["H", "2i", 0.4633, 0.8417, 0.0763], ["H", "2i", 0.4987, 0.0194, 0.2857], ["B", "2i", 0.2423, 0.4321, 0.6271], ["B", "2i", 0.2684, 0.256, 0.7563], ["B", "2i", 0.2886, 0.2357, 0.5913], ["B", "2i", 0.3538, 0.3964, 0.4778], ["B", "2i", 0.3669, 0.7425, 0.3141], ["B", "2i", 0.4195, 0.4038, 0.7455], ["B", "2i", 0.4591, 0.7716, 0.4563], ["B", "2i", 0.4779, 0.1133, 0.6994], ["B", "2i", 0.4941, 0.2056, 0.821], ["B", "2i", 0.4967, 0.5628, 0.425], ["O", "2i", 0.0116, 0.127, 0.3004], ["N", "2i", 0.1402, 0.1533, 0.5446]]}}, "measured": ["Measured at 298 K: a = 6.976 Å, b = 8.648 Å, c = 10.600 Å, α = 75.87°, β = 85.30° and γ = 77.73° (Inorganic Chemistry, 1999; COD 4322365). The relaxed volume is 8.1% smaller. In the measured cell, the relaxed fractional coordinates put every atom but H within 0.17 Å of its measured place, and every H within 0.63 Å. A measured place of H is often rough, above all where it was found with X-rays, which hardly see H and put it too near the atom that it is bonded to."], "notes_on_the_results": {"notes": ["DFT reaches this structure both by itself and after a learned potential has taken the relaxation's first steps. No distortion of lower symmetry was looked for, except any that an order of spins or orbitals brings, so the crystal may be unstable against one.", "Its volume ends 8% smaller than in the measured structure from which it began. The calculation leaves out thermal and zero-point expansion.", "The strongest bonds, judged by their lengths, form separate H₂₂B₂₀N₂ and C₃H₆O groups, and the shortest contact between those is H–O at 1.86 Å. Between atoms other than H it is O–N at 2.82 Å.", "No other structure of this formula was found to lie lower.", "No moments survive from a start with parallel spins.", "The band gap is indirect, from the zone-boundary point k = (0, 0.5, 0) to the zone-boundary point k = (0.5, 0, 0). The least direct gap lies at a point near k = (−0.19, 0.23, 0.17). Here k is in the reciprocal axes of the conventional cell."]}, "run_times": {"relaxation_and_ground_state": ["The learned potential PET-MAD, first guess at the structure, which DFT may not use (64 atoms): 44 s on 4 vCPUs (AMD EPYC).", "r²SCAN+rVV10 single point, 2 runs (64 atoms, 18 k-points, spin-polarised): 13 to 22 s each on 16 vCPUs.", "r²SCAN+rVV10 relaxation, 3 runs (64 atoms): from 23 s (12 k-points, 12 steps) to 33 s (18 k-points, 14 steps) on 16 vCPUs (AMD EPYC), summing to 80 s.", "r²SCAN+rVV10 single point with band energies, 2 runs (64 atoms, 18 k-points): 15 s (bands at 44 k-points) and 24 s (bands at 81 k-points) on 16 vCPUs (AMD EPYC).", "Together these used 44 vCPU-minutes."]}}